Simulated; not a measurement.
{"fragment": "CH2CH2I", "formula": "C2H4I", "face": "Pt(111)", "about": "Part of a network of reactions for the thermal atomic layer deposition of Pt on itself. The slab was cut from the crystal at rev-vdW-DF2's lattice (a = 3.954 Å), and is 6.8 Å thick, with its lowest 50% of atoms held. In rev-vdW-DF2's tests of this slab with Cl, CO and an adatom, a finer k-mesh than the energies' moved an energy of adsorption by up to 0.02 eV (1.5%), a wider cell (where the site was the same) by 0.03 eV (1.7%), and more held layers by 0.04 eV (2.7%), where the percentages are of those energies' mean size.", "method": "Plane-wave PAW DFT. rev-vdW-DF2 made the structures and vibrations, from starts that learned potentials proposed, and r²SCAN+rVV10, optB88-vdW and RPBE are single points on those structures. optB88-vdW is close kin to rev-vdW-DF2, so their agreement shows little, and RPBE has no dispersion, so it binds large fragments too weakly. A star marks what is adsorbed. Each fragment is alone in its cell on a clean face, where a film that grows is crowded and rough. Energies are electronic, with no zero-point energy unless they say so. The slab is Pt76, with its lowest 38 atoms held, in a cell of 1.29 nm² by 25 Å, with a dipole correction. Its k-mesh is 2×2 shifted for structures and 3×3 shifted for energies, which are extrapolated from a Gaussian smearing of 0.2 eV. Each energy had a search for lower electronic states. rev-vdW-DF2's also tested for a magnet, and the other methods have spin only where it found one. Free molecules and solids were relaxed in rev-vdW-DF2 too, in cells and meshes of their own, and each method has one cutoff for them and the slab. Atoms count as bonded within 1.22 times the sum of their covalent radii plus 0.1 Å, and hollows of different stacking aren't told apart. Wavenumbers are with the slab held still, so by the reduced mass the stretch of a bond to one of its atoms is too low, by up to about half where that atom is much the lighter.", "search": "The learned potential PET-MAD relaxed 112 starts, which were made by docking it at random sites. It then tried 64 changes to the lowest. Another learned potential relaxed 144 more starts. DFT relaxed 3 of the proposed structures.", "known_errors": ["Against 9 binding energies of H, O and small molecules on Ru, Rh and Ir, derived from measurements, the mean absolute error was 0.33 eV (29% of the mean size) in rev-vdW-DF2, 0.49 (43%) in r²SCAN+rVV10, 0.33 (29%) in optB88-vdW and 0.29 (25%) in RPBE. In rev-vdW-DF2, all of them were too strong. RPBE's error is mostly that of NH₃ and two alkanes, which it binds too weakly or not at all. In rev-vdW-DF2, 7 differences between them of over 0.2 eV (0.61 on average) were 25% off, and 100% had the right sign. So rev-vdW-DF2 missed our pass mark (0.2 eV and 25%, with differences under 50% off and 85% right in sign). Trends between faces are barely tested. No measured case had a halogen, a precursor or a large ligand, or was on Mo or a compound.", "A random 75 early fragments were searched again, about three times as hard and from another seed. In rev-vdW-DF2 that found a state over 0.1 eV lower (3% of a mean formation energy) in 6 of them, by at most 0.8 eV. The larger ones among them had had about 50 to 65 starts on PET-MAD, where later ones have 112."], "first_starts_that_became_something_else_on_PET-MAD": {"C2H4* + I*": 7}, "formation_energy_eV": {"reaction": "2 CH4(g) + HI(g) → CH2CH2I* + 2.5 H2(g)", "rev-vdW-DF2": 0.43, "r²SCAN+rVV10": 0.29, "optB88-vdW": 0.46, "RPBE": 1.91, "range": "1.62 eV, 210% of their mean size (0.17 eV without RPBE)", "signs": "agree"}, "in_rev-vdW-DF2": {"bonded": "C to 1 Pt; I to 3 Pt", "bonds_to_the_slab_Å": {"C1–Pt(s)": [2.09], "I7–Pt(s)": [2.69, 2.72, 2.95]}, "own_bonds_Å": {"C1–H2": 1.1, "C1–H3": 1.11, "C1–C4": 1.49, "C4–H5": 1.1, "C4–H6": 1.1, "C4–I7": 2.29}, "bader_charge_e": 0.35, "bader_charges_e": {"C1": -0.05, "H2": 0.03, "H3": 0.05, "C4": -0.12, "H5": 0.04, "H6": 0.06, "I7": 0.34}, "work_function_eV": {"clean": 5.95, "with_it": 4.94}, "d_band_centre_of_the_bonded_atoms_when_clean_eV": -2.18, "largest_move_of_a_slab_atom_Å": 0.19, "wavenumbers_cm-1": "54 61 97 105 171 257 366 484 657 760 983 985 1029 1086 1207 1372 1394 2900 2964 2980 3056", "poses_and_their_eV_above_it_on_the_structures_mesh": [["C to 1 Pt; I to 1 Pt", 0.0], ["C to 1 Pt; I to 3 Pt", 0.0]], "structure_Å": "C1 0.00 0.00 2.24; H2 -0.97 0.46 2.47; H3 0.80 0.72 2.50; C4 0.23 -1.24 3.03; H5 -0.12 -1.19 4.07; H6 1.23 -1.67 2.94; I7 -1.04 -2.98 2.22; Pt(s) 0.12 -0.16 0.17; Pt(s) -1.85 -4.74 0.00; Pt(s) -2.21 -1.83 0.04; Pt(s) 0.50 -3.03 0.01"}, "run_times": ["a search for a fragment's poses with the learned potential PET-MAD (83 atoms): 487 s on 16 vCPUs (Intel Xeon).", "relaxations with a learned potential, and not DFT (83 atoms): 19 s on one shared H100.", "rev-vdW-DF2 relaxation of a slab, 4 runs (76 to 83 atoms): 85 to 394 s each on 16 vCPUs (AMD EPYC, Intel Xeon).", "rev-vdW-DF2 single point on a slab, with a search for lower electronic states, 4 runs (76 to 83 atoms): 26 to 2,591 s each on 16 vCPUs (AMD EPYC, Intel Xeon).", "r²SCAN+rVV10 single point on a slab, with a search for lower electronic states, 2 runs (76 to 83 atoms): 201 to 290 s each on 16 vCPUs (AMD EPYC).", "optB88-vdW single point on a slab, with a search for lower electronic states, 2 runs (76 to 83 atoms): 89 to 106 s each on 16 vCPUs (AMD EPYC).", "RPBE single point on a slab, with a search for lower electronic states, 2 runs (76 to 83 atoms): 65 to 88 s each on 16 vCPUs (AMD EPYC, Intel Xeon).", "rev-vdW-DF2 force constants of an adsorbate by finite differences in the DFT code, 2 runs (83 atoms): 573 to 1,229 s each on 16 vCPUs (AMD EPYC, Intel Xeon)."]}